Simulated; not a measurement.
{"compound": "Mo2(O2CCF3)4", "formula": "C8F12Mo2O8", "g_per_mol": 644.0, "ligands_with_charges_guessed_from_their_bond_lengths": {"O2CCF3": "FC(F)(F)C(=O)[O-], bound by 2 O to 2 metal atoms"}, "crystal": "The start is a measured structure (at 173 K, Li et al., 2007, doi:10.1021/ic7009012; COD 4333397). As it's used here, it's in P-1 and is made of molecules, with 1 C8F12Mo2O8 in a primitive cell.", "method": "Plane-wave PAW DFT in VASP 6.6.1, at 520 eV, without spin–orbit coupling. rev-vdW-DF2 relaxed the crystal, with its cell and in its starting symmetry unless a mode at Γ proved clearly unstable, and the free molecule. r²SCAN-D4, r²SCAN+rVV10 and, in all but the dearest crystals, PBE0-D4 are single points on those structures. The compound is taken to stay this crystal and to evaporate whole: melting, other crystal forms, the loss of a ligand and decomposition weren't calculated, so a value doesn't show that it can be sublimed. Each molecule is in a cube that keeps it over 9 Å from its images, with a dipole correction. The crystal's k-mesh is 3×2×2 for its energies, in a primitive cell of 5.6×8.2×8.9 Å. PBE0's exact exchange is cut off at 7 Å in both phases. No other size of molecule was tried in the vapour. Every method shares rev-vdW-DF2's harmonic vibrations. The crystal has no thermal expansion or disorder, which overstates the entropy of sublimation and the pressure. The gas is ideal, with one conformer and any mirror image. Above its melting point the real pressure is the liquid's, which is lower. The vibrations come from finite differences, of 0.007 Å in the gas and 0.015 Å in the crystal, in a cell of 90 atoms at one k-point, with Phonopy and no dipole–dipole correction. Imaginary modes count as real, and none as under 8 cm⁻¹. By our own approximation, each group that can turn has a weak further spring, so that its entropy tends to a free rotor's and doesn't grow without limit.", "known_errors": ["In a check against measurements, rev-vdW-DF2 met our marks for enthalpies and temperatures, but missed our mark for changes between like compounds. They're mostly halides, carbonyls, cyclopentadienyls and β-diketonates, with no amide or alkoxide. Some vibrations, single points and gases' shapes were redone after its first scores.", "On 69 measured crystals the enthalpy's mean error was 13% in rev-vdW-DF2, 13% in r²SCAN-D4, 19% in r²SCAN+rVV10 and 11% in PBE0-D4, with biases of +8%, +3%, +17% and +3%. Part of that is the measurements', as two of one compound differ by 13% on average, in the 39 that have several. In rev-vdW-DF2 the change between 92 like pairs was off by 14 kJ/mol (81% of its mean size), with the right sign in 40 of the 53 changes of 10 kJ/mol or more.", "On 29, the kelvins at which a measured pressure is reached were off by 8%, 12%, 8% and 12%, in that order of methods, and the pressures by a mean 1.0, 1.6, 1.0 and 1.7 powers of ten. For the 16 metal-organics, hypothetical packings included, log10 of the calculated pressure over the measured one averaged +1.2, +1.9, +0.1 and +2.4, and 9 M(acac)3's entropies of sublimation were 12 to 20% too high, which r²SCAN+rVV10's high enthalpies offset.", "Hypothetical packings were off by 24% in 25 enthalpies and 15% in 6 temperatures, in rev-vdW-DF2. The worst temperature, ZrBr4's, was off by -44%.", "A second DFT program, our DFT code, repeated 44 early crystals' static energies on the same structures. It differed by a mean 1.5% in r²SCAN+rVV10, but was always lower in rev-vdW-DF2: by 4 to 7% for compounds with carbon, and by up to 18% for halides.", "In small crystals, 680 eV (six tested) or finer grids (five) moved the static energies by 0.6% at most. Another 3 Å on the least vacuum and the mesh's least repeat (eleven) moved them by up to 0.3%, or 2% in SbI3. A larger cell for the vibrations moved six crystals' entropies by up to 1.6%, and their lowest optical modes by up to 7%, but in 39 whose first cell had forces of over 0.04 eV/Å it moved the entropy by up to 6%, and in 17 of those a low mode by 10 to 58%. ", "For a random 30 early molecules of over 35 atoms, a longer search of the gas's shapes, from another seed, gained at most 0.6 kJ/mol (0.3% of the static energy). "], "spin": {"net_unpaired_electrons": "0", "about": "The lowest that was found in r²SCAN, for the molecule in its starting shape. It's held in both phases, with the crystal's molecules parallel. The others may differ in a metal's own spin, and so needn't be a ladder of couplings. The monomer's spin was chosen separately.", "others_in_kJ_per_mol_above_it": {"2": 118, "4": 420, "6": 699}}, "sublimation": [{"change": "Mo2(O2CCF3)4, crystal → Mo2(O2CCF3)4, gas", "static_energy_kJ_per_mol": {"rev-vdW-DF2": 125.6, "r²SCAN-D4": 142.7, "r²SCAN+rVV10": 168.8, "PBE0-D4": 125.2, "range": "43.6 kJ/mol, 31% of their mean size"}, "enthalpy_at_298_K_kJ_per_mol": {"rev-vdW-DF2": 118.5, "r²SCAN-D4": 135.5, "r²SCAN+rVV10": 161.7, "PBE0-D4": 118.0, "range": "43.7 kJ/mol, 33% of their mean size"}, "entropy_at_298_K_and_1_bar_J_per_mol_K": 270, "zero_point_change_kJ_per_mol": -3.3}, {"change": "1/2 Mo2(O2CCF3)4, crystal → MoC4F6O4 (the monomer), gas", "static_energy_kJ_per_mol": {"rev-vdW-DF2": 411.8, "r²SCAN-D4": 353.5, "r²SCAN+rVV10": 372.0, "PBE0-D4": 305.5, "range": "106.3 kJ/mol, 29% of their mean size"}, "enthalpy_at_298_K_kJ_per_mol": {"rev-vdW-DF2": 404.1, "r²SCAN-D4": 345.8, "r²SCAN+rVV10": 364.2, "PBE0-D4": 297.8, "range": "106.3 kJ/mol, 30% of their mean size"}, "entropy_at_298_K_and_1_bar_J_per_mol_K": 278, "zero_point_change_kJ_per_mol": -8.5}], "vapour_pressure_over_the_crystal": {"°C": [25, 50, 100, 150], "log10_Pa": {"r²SCAN-D4": [-4.7, -2.8, 2.3], "r²SCAN+rVV10": [-9.2, -7.1, -3.6, -1.0], "PBE0-D4": [-1.6, 0.0]}, "K_at_which_it_is_133_Pa_(1_Torr)": {"rev-vdW-DF2": 366, "r²SCAN-D4": 419, "r²SCAN+rVV10": 503, "PBE0-D4": 364, "range": "139 K, 34% of their mean size"}, "share_of_the_molecules_there": {"Mo2(O2CCF3)4": {"rev-vdW-DF2": 1.0, "r²SCAN-D4": 1.0, "r²SCAN+rVV10": 1.0, "PBE0-D4": 1.0}, "MoC4F6O4 (the monomer)": {"rev-vdW-DF2": 4.3e-41, "r²SCAN-D4": 1.9e-26, "r²SCAN+rVV10": 3e-21, "PBE0-D4": 4.6e-26}}}, "parts_of_the_first_static_energy_kJ_per_mol": {"parting_the_rigid_molecules_in_rev-vdW-DF2": 132.1, "their_relaxing_in_the_gas_in_rev-vdW-DF2": -6.5, "the_D4_term_of_r²SCAN-D4": 71.1, "the_D4_term_of_PBE0-D4": 122.5}, "in_rev-vdW-DF2": {"mean_bonds_Å": {"measured": {"Mo–O": 2.116, "Mo to Mo (bridged, and perhaps no bond)": 2.104}, "relaxed_crystal": {"Mo–O": 2.097, "Mo to Mo (bridged, and perhaps no bond)": 2.127}, "gas": {"Mo–O": 2.085, "Mo to Mo (bridged, and perhaps no bond)": 2.111}}, "crystal": {"density_g_per_cm3": 2.676, "short_contacts_between_molecules_Å": {"O···O": 2.77, "F···F": 2.75, "F···C": 3.06, "Mo···O": 2.71}, "lowest_optical_modes_at_Γ_cm-1": "38 38 41 50 51 60 67 73 78 81 85 90", "space_group": "P-1", "hall_symbol": "-P 1", "cell_Å_and_degrees": [5.596, 8.16, 8.932, 86.967, 84.968, 79.878], "fractional_sites": "Mo 0.3517 0.4397 0.0398; F 0.3758 0.8927 0.4057; F 0.3263 0.6572 0.5250; F 0.6952 0.7092 0.4617; F 0.8745 0.9869 0.2671; F 0.1664 0.0360 0.0981; F 0.0928 0.1792 0.3033; O 0.3159 0.5536 0.2466; O 0.6320 0.6797 0.1628; O 0.5809 0.2372 0.1336; O 0.8979 0.3626 0.0520; C 0.4704 0.6471 0.2645; C 0.8065 0.2434 0.1217; C 0.4672 0.7271 0.4168; C 0.9850 0.1076 0.1993"}, "gas": {"Mo2(O2CCF3)4": {"search": "The learned potential OrbMol-v2 relaxed 16 shaken starts, with any groups turned, and no other isomer tried. DFT relaxed the shape that it has in the crystal's start, and the potential's lowest. They ended within 0.3 kJ/mol. It was then relaxed again from a more symmetric shape nearby, which gained under 0.3 kJ/mol, if anything. They tied, so the one with more exact symmetry is kept, or else the lower.", "ligand_atoms_at_bonding_distance": "Mo has 4 O (×2)", "dipole_D": 0.0, "symmetry_within_0.3_Å_with_its_nearly_free_rotors_taken_as_round": {"symmetry_number": 8}, "lowest_modes_cm-1": "4i 3i 1 3 24 24 25 58 75 83 133 139", "structure_Å": "Mo -0.278 0.882 -0.508; Mo 0.278 -0.882 0.508; F -2.515 0.578 4.113; F -3.620 1.868 2.719; F -3.994 -0.298 2.741; F -3.146 -1.525 -3.430; F -1.971 -3.318 -2.947; F -3.655 -2.728 -1.662; F 2.515 -0.578 -4.113; F 3.620 -1.868 -2.719; F 3.994 0.298 -2.741; F 1.971 3.318 2.947; F 3.655 2.728 1.662; F 3.146 1.525 3.430; O -1.805 1.272 0.858; O -1.210 -0.608 1.941; O -1.605 -0.159 -1.736; O -1.010 -2.039 -0.652; O 1.210 0.608 -1.941; O 1.805 -1.272 -0.858; O 1.010 2.039 0.652; O 1.605 0.159 1.736; C -1.937 0.433 1.810; C -1.678 -1.418 -1.545; C 1.937 -0.433 -1.810; C 1.678 1.418 1.545; C -3.035 0.660 2.861; C -2.628 -2.254 -2.419; C 3.035 -0.660 -2.861; C 2.628 2.254 2.419"}, "MoC4F6O4 (the monomer)": {"search": "The learned potential OrbMol-v2 relaxed 40 shaken starts, with its groups turned and its ligands swung about the metal. DFT relaxed the shape that it has in the crystal's start, and the potential's lowest. They ended within 0.3 kJ/mol.", "net_unpaired_electrons": 4, "ligand_atoms_at_bonding_distance": "Mo has 4 O", "dipole_D_in_r²SCAN": 0.26, "symmetry_within_0.3_Å_with_its_nearly_free_rotors_taken_as_round": {"symmetry_number": 4}, "lowest_modes_cm-1": "11 12 23 39 69 117 132 146 169 181 255 269", "structure_Å": "Mo -0.012 0.046 0.053; F -1.014 3.689 -2.774; F -1.695 1.893 -3.846; F -2.986 2.827 -2.328; F 2.159 -3.644 1.817; F 0.850 -3.072 3.489; F 2.783 -2.063 3.213; O -1.780 0.757 -0.971; O -0.204 -1.613 1.429; O 0.183 1.692 -1.337; O 1.757 -0.670 1.071; C -1.067 1.622 -1.581; C 1.051 -1.561 1.652; C -1.704 2.536 -2.644; C 1.721 -2.598 2.572"}}}, "doubts": ["Some of these results are doubtful; see the notes after them."], "notes_on_the_results": {"doubts": ["Free Mo2(O2CCF3)4 has 4 modes under 15 cm⁻¹ in size. Unless it's only a group's turning, such a mode swings too far in the harmonic model, and each may overstate the pressure two to four times."]}, "run_times": ["r²SCAN single point on a molecule, to choose its spin, in VASP, 8 runs (15 to 30 atoms): 56 to 227 s each on 16 vCPUs (AMD EPYC, Intel Xeon).", "rev-vdW-DF2 relaxation of a crystal and its cell in VASP (30 atoms): 437 s on 16 vCPUs (AMD EPYC).", "rev-vdW-DF2 force constants of a crystal by finite differences in VASP (90 atoms): 3,326 s on 16 vCPUs (AMD EPYC).", "phonons and free energies from the force constants, in Phonopy (30 atoms): 2 s on 4 vCPUs (AMD EPYC).", "single points on a crystal, up to r²SCAN+rVV10, in VASP (30 atoms): 187 s on 16 vCPUs (AMD EPYC).", "single points on a crystal, up to PBE0, in VASP (30 atoms): 2,885 s on 16 vCPUs (AMD EPYC).", "rev-vdW-DF2 single point on a molecule in its crystal's shape, in VASP (30 atoms): 159 s on 16 vCPUs (AMD EPYC).", "a search of a molecule's shapes, with the learned potential OrbMol-v2, 2 runs (15 to 30 atoms): 38 to 50 s each on 8 vCPUs (AMD EPYC).", "rev-vdW-DF2 relaxation of a molecule in VASP, 5 runs (15 to 30 atoms): 898 to 2,181 s each on 16 vCPUs (AMD EPYC, Intel Xeon).", "rev-vdW-DF2 force constants of a molecule by finite differences in VASP, 2 runs (15 to 30 atoms): 1,935 to 3,119 s each on 16 vCPUs (AMD EPYC, Intel Xeon).", "single points on a molecule, up to r²SCAN+rVV10, in VASP, 2 runs (15 to 30 atoms): 464 to 1,053 s each on 16 vCPUs (Intel Xeon).", "single points on a molecule, up to PBE0, in VASP, 2 runs (15 to 30 atoms): 1,268 to 1,606 s each on 16 vCPUs (AMD EPYC, Intel Xeon)."]}